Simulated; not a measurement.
{"step": "SiHCl* → SiH* + Cl*", "face": "Ru(0001)", "about": "Part of a network of reactions for the thermal atomic layer deposition of Ru on itself. The slab was cut from the crystal at rev-vdW-DF2's lattice (a = 2.711, c = 4.276 Å), and is 6.4 Å thick, with its lowest 50% of atoms held. In rev-vdW-DF2's tests of this slab with Cl, CO and an adatom, a finer k-mesh than the energies' moved an energy of adsorption by up to 0.01 eV (0.5%), a wider cell (where the site was the same) by 0.01 eV (0.6%), and more held layers by 0.07 eV (3.3%), where the percentages are of those energies' mean size.", "method": "Plane-wave PAW DFT in our DFT code. rev-vdW-DF2 made the structures and vibrations, from starts that learned potentials proposed, and r²SCAN+rVV10, optB88-vdW and RPBE are single points on those structures. optB88-vdW is close kin to rev-vdW-DF2, so their agreement shows little, and RPBE has no dispersion, so it binds large fragments too weakly. A star marks what is adsorbed. Each fragment is alone in its cell on a clean face, where a film that grows is crowded and rough. Energies are electronic, with no zero-point energy unless they say so. The slab is Ru64, with its lowest 32 atoms held, in a cell of 1.02 nm² by 22.5 Å, with a dipole correction. Its k-mesh is 2×2 shifted for structures and 3×3 shifted for energies, which are extrapolated from a Gaussian smearing of 0.2 eV. Each energy had a search for lower electronic states. rev-vdW-DF2's also tested for a magnet, and the other methods have spin only where it found one. Wavenumbers are with the slab held still, so by the reduced mass the stretch of a bond to one of its atoms is too low, by up to about half where that atom is much the lighter. Reactants and products are each at their lowest found, and apart, from runs that aren't among those timed here. Atoms count as bonded within 1.22 times the sum of their covalent radii plus 0.1 Å, and hollows of different stacking aren't told apart.", "search": "The learned potential PET-MAD began 18 scans and 40 guesses with the bonds half made, and refined the lowest, which it also tried at 24 other places. Another learned potential climbed from 32 copies of the lowest tops. A second search began from a low pose of SiHCl* that DFT had relaxed, and DFT also tried pulling that apart. DFT tried 3 of the lowest paths, and a lower one may exist. Moves between sites and conformers are taken to be faster than the step. One calculator jumped between all these structures, which is the likely cause of any warning on its trajectory's energy.", "known_errors": ["Against 15 barriers of small molecules on Ru, Rh, Ir and NiAl, derived from measurements (three are those of functionals that match molecular beams, one of them RPBE), the mean absolute error was 0.41 eV (46% of the mean size) in rev-vdW-DF2, 0.50 (55%) in r²SCAN+rVV10, 0.35 (39%) in optB88-vdW and 0.16 (18%) in RPBE. On average rev-vdW-DF2 put the 7 from the gas 0.56 eV (77%) too low, the 5 splittings on the surface 0.29 eV (31%) too low and the 3 recombinations 0.28 eV (22%) too high. In rev-vdW-DF2, 29 differences between them of over 0.2 eV (0.87 on average) were 58% off, and 86% had the right sign. So rev-vdW-DF2 missed our pass mark (0.2 eV and 25%, with differences under 50% off and 85% right in sign). RPBE met it. Trends between faces are barely tested. No measured case had a halogen, a precursor or a large ligand, or was on Mo or a silicide.", "A random 162 steps were searched again on PET-MAD alone, about three times as hard and from another seed. In rev-vdW-DF2 its top was over 0.1 eV lower (about 14% of a typical barrier) in 24, and that much higher in 11. Only 10 of the lower ones were converged saddles that lead to the products, and those were at most 0.5 eV lower.", "As a test of the program alone, VASP made r²SCAN+rVV10 single points on the same structures for 1099 steps of smaller fragments without spin. Its barriers differed from our DFT code's by a mean 0.004 eV (0.6% of their mean size), and by at most 0.03."], "outcome": "The top is a saddle that was converged on DFT's forces, with a negative curvature along its mode. DFT relaxations from its two sides gave the structures before and after it. Those could stop at 0.05 eV/Å, so either may be a shelf and no true minimum.", "top_above_the_reactants_eV": {"rev-vdW-DF2": 0.34, "r²SCAN+rVV10": 0.36, "optB88-vdW": 0.3, "RPBE": 0.54, "range": "0.24 eV, 62% of their mean size (0.06 eV without RPBE)"}, "reaction_energy_eV": {"rev-vdW-DF2": -0.48, "r²SCAN+rVV10": -0.52, "optB88-vdW": -0.46, "RPBE": -0.15, "range": "0.37 eV, 92% of their mean size (0.06 eV without RPBE)", "signs": "agree"}, "rates": {"about": "By transition-state theory, at kT/h over the highest in free energy of the top and the two sides, with no tunnelling, diffusion or count of equivalent paths. Where two fragments meet, a constant is per site, and is to be multiplied by both coverages. The adsorbate's atoms vibrate harmonically on a rigid slab, with imaginary modes and those under 50 cm⁻¹ raised to that, which understates the entropy of what is loosely bound.", "°C": [200, 300, 400], "forward": {"rev-vdW-DF2_zero_point_change_to_the_top_eV": 0.01, "rev-vdW-DF2_prefactor_over_the_top_at_300_°C_per_s": "2.5e+12", "log10_rate_constant_per_s": {"rev-vdW-DF2": [8.6, 9.3, 9.8], "r²SCAN+rVV10": [8.4, 9.1, 9.6], "optB88-vdW": [9.0, 9.6, 10.1], "RPBE": [6.5, 7.6, 8.3], "range": [2.5, 2.0, 1.8], "range_without_RPBE": [0.6, 0.5, 0.5]}}, "backward": {"rev-vdW-DF2_zero_point_change_to_the_top_eV": 0.0, "rev-vdW-DF2_prefactor_over_the_top_at_300_°C_per_s": "8.6e+12", "log10_rate_constant_per_s": {"rev-vdW-DF2": [4.3, 5.8, 6.9], "r²SCAN+rVV10": [3.5, 5.2, 6.3], "optB88-vdW": [4.8, 6.2, 7.2], "RPBE": [5.6, 6.9, 7.8], "range": [2.1, 1.7, 1.5], "range_without_RPBE": [1.3, 1.0, 0.9]}}}, "in_rev-vdW-DF2": {"apart": {"SiHCl*": "Si to 3 Ru; H to 1 Ru", "Cl*": "Cl to 3 Ru", "SiH*": "Si to 3 Ru"}, "along_the_path": {"before": {"eV_against_the_top_on_the_structures_mesh": -0.05, "parting_Si1–Cl3_Å": 2.26, "bonded": "Si to 3 Ru; Cl to 1 Ru"}, "top": {"eV_against_the_top_on_the_structures_mesh": 0.0, "parting_Si1–Cl3_Å": 2.49, "bonded": "Si to 3 Ru; Cl to 1 Ru"}, "after": {"eV_against_the_top_on_the_structures_mesh": -0.67, "parting_Si1–Cl3_Å": 3.47, "bonded": "Si to 3 Ru; Cl to 3 Ru"}}, "at_the_top": {"bonds_to_the_slab_Å": {"Si1–Ru(s)": [2.35, 2.35, 2.63], "Cl3–Ru(s)": [2.42]}, "own_bonds_Å": {"Si1–H2": 1.5, "Si1–Cl3": 2.49}, "bader_charge_e": 0.11, "bader_charges_e": {"Si1": 1.24, "H2": -0.6, "Cl3": -0.54}, "work_function_eV": {"clean": 5.3, "with_it": 5.22}, "d_band_centre_of_the_bonded_atoms_when_clean_eV": -1.46, "largest_move_of_a_slab_atom_Å": 0.09, "wavenumbers_cm-1": "94i 41 132 221 248 348 411 646 2113", "structure_Å": "Si1 0.00 0.00 1.84; H2 0.01 -0.29 3.30; Cl3 -0.02 2.42 2.42; Ru(s) -1.43 -0.50 0.04; Ru(s) 1.43 -0.49 0.04; Ru(s) 0.00 1.93 0.05"}}, "run_times": ["a search for a fragment's poses with the learned potential PET-MAD (67 atoms): 133 s on 16 vCPUs (AMD EPYC).", "a search for a step's saddles with the learned potential PET-MAD, 2 runs (67 atoms): 479 to 618 s each on 16 vCPUs (AMD EPYC, Intel Xeon).", "rev-vdW-DF2 search for a saddle and its ends in our DFT code, with the learned potential PET-MAD choosing the steps, 3 runs (67 atoms): 413 to 721 s each on 16 vCPUs (AMD EPYC).", "rev-vdW-DF2 relaxation of a slab in our DFT code (64 atoms): 29 s on 16 vCPUs (AMD EPYC).", "rev-vdW-DF2 single point on a slab in our DFT code, with a search for lower electronic states, 3 runs (64 to 67 atoms): 16 to 643 s each on 16 vCPUs (AMD EPYC, Intel Xeon).", "r²SCAN+rVV10 single point on a slab in our DFT code, with a search for lower electronic states, 2 runs (64 to 67 atoms): 120 to 130 s each on 16 vCPUs (AMD EPYC).", "optB88-vdW single point on a slab in our DFT code, with a search for lower electronic states, 2 runs (64 to 67 atoms): 32 to 111 s each on 16 vCPUs (AMD EPYC, Intel Xeon).", "RPBE single point on a slab in our DFT code, with a search for lower electronic states, 2 runs (64 to 67 atoms): 24 to 44 s each on 16 vCPUs (AMD EPYC).", "searches for saddles and their ends with a learned potential, and not DFT (67 atoms): 19 s on one shared H100.", "rev-vdW-DF2 force constants of an adsorbate by finite differences in our DFT code (67 atoms): 159 s on 16 vCPUs (AMD EPYC)."]}